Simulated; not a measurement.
{"formula": "RbAc2US6", "space_group": "R3", "property": "magnetic ground state among collinear orders", "method": {"name": "r²SCAN+rVV10", "program": "dft", "known_error": "On compounds of Ce, Yb and the actinides in our tests, it told rightly whether a magnet has a net moment or is an antiferromagnet in 29 of 41, and gave moments to 30 of 43 that have no magnetic order."}, "notes": ["The moments are spins alone, and a site's is that within a sphere whose radius is about 0.4 of its atom's shortest bond.", "A label such as S1 counts that element's sites, in the structure's order.", "The values with spin–orbit coupling rest on a further run, with no atom moved and the spins started along c. All the others leave it out. A small change in an actinide's spin doesn't show that the coupling matters little.", "A partly filled 5f shell has several states in r²SCAN, and a calculation can end in one that is up to 0.1 eV per atom above the lowest, with another gap and another ranking of the magnetic orders.", "The moments on uranium are the spins alone, without the orbital moment, which opposes the spin and is usually as large or larger. The real moments on uranium, and their order, may be quite different, or they may vanish.", "r²SCAN puts the filled 5f levels of uranium too high and the empty ones too low, so the real gap may be much wider than r²SCAN's.", "With spin–orbit coupling a gap in r²SCAN+rVV10 is usually too narrow, so it needn't be nearer the real one than the gap without."], "caution": "Some of these results are doubtful; see the notes after them.", "values": {"magnetic_order": "ferromagnetic", "kind_of_order_is_decided_in_this_method": false, "net_moment_μB_per_formula_unit": 1.0, "magnetisation_T": 0.037, "site_moments_μB": {"U": 1.19, "S1": -0.04, "S2": -0.05}, "with_spin_orbit": {"sizes_of_spin_moments_μB": {"U": 1.08}, "net_spin_moment_μB_per_formula_unit": 0.93}, "without_it_on_the_same_k_points": {"sizes_of_spin_moments_μB": {"U": 1.19}, "net_spin_moment_μB_per_formula_unit": 1.0}, "list_of_orders": [{"order": "spins opposed in 2/3 of the U–U pairs at 7.47 Å and 2/3 at 7.77 Å", "energy_meV_per_magnetic_atom": -0.2}, {"order": "spins opposed in 2/3 of the U–U pairs at 7.47 Å and 1/3 at 7.77 Å", "energy_meV_per_magnetic_atom": -0.2}, {"order": "spins opposed in none of the U–U pairs at 7.47 Å and all at 7.77 Å", "energy_meV_per_magnetic_atom": -0.1}, {"order": "parallel spins", "energy_meV_per_magnetic_atom": 0}]}, "structure": {"cell": {"a": 7.475, "c": 19.377}, "sites": [["Rb", "3a", 0, 0, 0], ["Ac", "3a", 0, 0, 0.2148], ["Ac", "3a", 0, 0, 0.7345], ["U", "3a", 0, 0, 0.5301], ["S", "9b", 0.0434, 0.3507, 0.1258], ["S", "9b", 0.0893, 0.7075, 0.2843]], "relaxed_in": "r²SCAN+rVV10", "starting_structure": "a calculated one from the Alexandria database"}, "ground_state": {"method": "r²SCAN+rVV10", "program": "dft", "energy_above_hull_meV_per_atom": 115}, "notes_on_the_results": {"notes": ["By their coarse meshes of k-points, the list's energies can be several meV off.", "The magnetic order is undecided, since the lowest states are too close to rank with confidence. One of them has opposed spins and no net moment, and the values are for another. The spins lie 7.5 Å or more apart and hardly couple, so they would be paramagnetic at all but the lowest temperatures.", "No state is clearly lower than this one, of those found from five collinear starts. The list's distances and energies, per U, are from rougher runs with fewer k-points, on the structure relaxed from parallel spins. With the full k-points, and relaxed only where that promised a gain, the best other state lies 0.2 meV per U lower. That is so slight that parallel spins are shown by convention. In the rougher runs, an opposed order at −0.1 meV per U has a gap in r²SCAN+rVV10 that is 0.05 eV wider than parallel spins'. The list leaves out the state without moments, which lies at +659."]}}